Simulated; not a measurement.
{"formula": "PtS", "space_group": "P4_2/m", "property": "doping limits", "method": {"name": "r²SCAN supercells of the charged native defects, at one k-point, corrected for their size, and set against HSE06's band edges", "program": "VASP 6.6.1, with our DFT code for the band edges and the permittivity, and pydefect 0.10.1 for the correction", "known_error": "Where two crystals' limits differed by 0.75 eV or more, the one with the lower value had reached the higher measured carrier density in 26 of 26 p-type pairs, mostly against three oxides, and 36 of 47 n-type ones, and in wide gaps the limits can be too hopeful by 0.7 eV or more."}, "notes": ["A limit is the Fermi level at which the first of these native defects costs nothing, and says nothing of whether a dopant dissolves or is shallow.", "The remaining notes are on the crystal's structure and ground state.", "A real form can lie above another if it is made at high pressure or temperature. DFT can also misrank two forms, as r²SCAN puts rutile above anatase, and hcp Co above bcc."], "caution": "Some of these results are doubtful; see the notes after them.", "values": {"host_band_gap_eV": 1.25, "p_type_limit_above_valence_band_eV": -1.1, "n_type_limit_below_conduction_band_eV": -0.5, "growth_for_these_limits": "the best for each doping", "are_only_lower_bounds": true}, "structure": {"cell": {"a": 6.45, "c": 6.616}, "sites": [["Pt", "2c", 0, 0.5, 0], ["Pt", "2e", 0, 0, 0.25], ["Pt", "4j", 0.4709, 0.2556, 0], ["S", "8k", 0.1937, 0.3072, 0.2269]], "relaxed_in": "r²SCAN", "starting_structure": "a calculated one from the Materials Project"}, "ground_state": {"method": "r²SCAN", "program": "our DFT code", "energy_above_hull_meV_per_atom": 36, "magnetic_order": "none"}, "notes_on_the_results": {"notes": ["The limits are from vacancies of Pt and S; interstitial Pt and S; the antisites S on Pt and Pt on S. Net charges are in brackets, with any spin. With its electrons paired, each is taken at its usual charges, or, if it has none, at growing charges of both signs, up to one that is too great for it, and beyond 4 only as far as its ions' full charges lead. Unpaired electrons are tried where one of those states has a level for them. A listed state needn't be the defect's stable one anywhere in the gap, and at a high charge may include carriers that the host traps beside it. The supercell has 64 atoms, and its images lie 11.3 Å apart. There, at one mean-value k-point, away from Γ, VASP relaxed 45 defect structures with PBEsol, and then, with r²SCAN, each defect's best at each charge that it held. A relaxation stops, often at its first step in the second functional, once it is predicted to gain under 4 meV more in the first or 8 meV in the second, and that gain is counted. One that runs out of steps may have up to 50 meV left. The size correction (after Kumagai and Oba) uses a static permittivity of 15.3 to 15.9 by axis, from our DFT code's perturbation theory with r²SCAN. That functional gives this crystal a direct gap of only 0.54 eV, so the permittivity is a rough one, from a coarse k-mesh that avoids the points of high symmetry.", "Aligned by the mean electrostatic potential, HSE06's valence-band top lies 0.56 eV below r²SCAN's, and its conduction-band bottom 0.30 eV above r²SCAN's, whose gap is 0.39 eV with the supercell's settings. These values leave out spin–orbit coupling, which narrows the ground state's gap by 0.07 eV. The chemical potentials are bounded by the crystal's competing phases, calculated in our DFT code with r²SCAN at 0 K. Any lower form of its own formula is ignored.", "p-type limit: −1.10 eV, counted from the valence-band top into the gap, and so inside the band. Only with the Fermi level there would interstitial Pt (3+, spin 1/2) cost nothing. This is in the growth that favours p-type doping most, with chemical potentials, counted from the elements at 0 K, of −0.69 eV for Pt and −0.33 eV for S, in equilibrium with solid PtS₂ from the Materials Project.", "In that growth, with the Fermi level at the valence-band top, the formation energies, in the order in which the donors would pin it, are 3.31 eV for interstitial Pt (3+, spin 1/2), 4.45 eV for interstitial Pt (4+), 2.45 eV for interstitial Pt (2+), 2.93 eV for interstitial Pt (+, spin 1/2) and 3.54 eV for the S vacancy (+, spin 1/2). Where a defect costs more at a greater charge, by these energies it never takes that charge with the Fermi level in the gap. Interstitial Pt (3+, spin 1/2) has 3 S at 2.23 to 2.44 Å and 2 Pt at 2.52 to 2.71 Å, and one Pt atom has moved 1.2 Å away from it.", "n-type limit: −0.50 eV, counted from the conduction-band bottom into the gap, and so inside the band. Only with the Fermi level there would the Pt vacancy (2−) cost nothing. This is in the growth that favours n-type doping most, with chemical potentials, counted from the elements at 0 K, of 0.00 eV for Pt and −1.02 eV for S, in equilibrium with elemental Pt.", "In that growth, with the Fermi level at the conduction-band bottom, the formation energies, in the order in which the acceptors would pin it, are 1.01 eV for the Pt vacancy (2−), 6.64 eV for interstitial S (2−) and 6.12 eV for interstitial S (−, spin 1/2). Where a defect costs more at a greater charge, by these energies it never takes that charge with the Fermi level in the gap. Around the Pt vacancy (2−), its 4 nearest S (at first 2.35 Å away) move by under 0.05 Å on average.", "The S vacancy (2+), S on Pt (2+), S on Pt (+), Pt on S (2+) and Pt on S (+) are left out, since each doesn't hold that charge here, and takes electrons from the valence band or from distant atoms. The S vacancy (2−), the S vacancy (−), S on Pt (2−), S on Pt (−), Pt on S (2−) and Pt on S (−) are left out, since each doesn't hold that charge here, and gives electrons to the conduction band or to distant atoms. Whether a defect holds a charge was tested only in PBEsol or r²SCAN, so a state that is left out might be held with the Fermi level between r²SCAN's band edge and HSE06's. Both limits lie beyond r²SCAN's own band edges, so such a state could pin the Fermi level sooner. A hole or an electron in a wide orbital that is made of a band's own states is taken to move with that band's edge from r²SCAN to HSE06. The formation energies above include that change, which is 0.56 eV for the S vacancy (+, spin 1/2), 1.12 eV for interstitial Pt (4+), 1.19 eV for interstitial S (2−) and 0.89 eV for interstitial S (−, spin 1/2). Far inside a band, a charge state that wasn't calculated can form first. So may one that the defect doesn't hold at the band's edge. Such a limit can therefore be too hopeful, by up to about 1 eV.", "A separate study of interstitial S found a state at a charge of +3 that isn't counted here. In the same growth it would put the p-type limit at −0.93 eV, so the one that is given may be too hopeful.", "The remaining notes are on the crystal's structure and ground state.", "The crystal lies 36 meV per atom above another structure of this formula, a measured one (COD 1011334) in space group P4_2/mmc.", "In r²SCAN, a gap as narrow as this crystal's is often half the real one, or less."]}, "run_times": {"this_property": ["Our DFT code, r²SCAN single point (16 atoms, 36 k-points): 6 s on 4 vCPUs (AMD EPYC).", "Our DFT code, HSE06 single point with band energies (16 atoms, 54 k-points, bands at 5 k-points): 1.7 min on 16 vCPUs (AMD EPYC).", "Our DFT code, r²SCAN single point with band energies (16 atoms, 5×5×5 k-mesh, bands at 4 k-points): 14 s on 4 vCPUs (AMD EPYC).", "Our DFT code, r²SCAN DFPT permittivity and Born charges with their ground state (16 atoms, 32 k-points): 2.5 min on 16 vCPUs (AMD EPYC).", "Our DFT code, r²SCAN DFPT Γ-point phonons with their ground state (16 atoms, 32 k-points): 10 min on 16 vCPUs (AMD EPYC).", "pydefect, finite-size charge corrections, 54 runs: 1 to 3 s each on 4 vCPUs, summing to 94 s.", "Its runs, timed or not, include those on the perfect crystal, and any on an element, but not those behind its hull of competing phases."]}}